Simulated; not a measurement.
{"formula": "Mg3(BO3)2", "space_group": "Pnnm", "property": "the electronic and static permittivities, Born charges and optical vibrations at Γ", "method": {"name": "the dielectric response, starting from the crystal as relaxed in r²SCAN0", "program": "our DFT code", "run_in": "r²SCAN0", "as_run": ["Our DFT code calculated the response to a field and the vibrations at Γ by perturbation theory in r²SCAN0, for the relaxed crystal. The force constants come from a coarser k-mesh than usual, and are corrected by the change that r²SCAN shows between the two."], "by_quantity": ["birefringence: r²SCAN0, of the electrons alone, at long wavelengths; in size", "refractive index: r²SCAN0, of the electrons alone, at long wavelengths"], "in_general": "Perturbation theory gives the electronic permittivity and, except in most magnets, the Born charges. Where it can't take the ground state's functional, another stands in. Harmonic vibrations give the ions' part. Against measurements, r²SCAN's electronic permittivity was typically 5% off (HSE06's 2%), at worst 31% high or 66% low, and the top frequency 3%. Across 120 crystals, r²SCAN's static permittivity was typically 4% off below 20, and 21% above. Our DFT code gives the electrons' response and force constants. A repeat uses VASP. Our own scripts take slopes where runs give only forces or Berry phases, impose symmetry and sum rules, find the modes, and apply Gonze and Lee's formulas."}, "notes": ["Our DFT code calculated the response to a field and the vibrations at Γ by perturbation theory in r²SCAN0, for the relaxed crystal. The force constants come from a coarser k-mesh than usual, and are corrected by the change that r²SCAN shows between the two."], "structure": {"cell": {"a": 4.472, "b": 5.355, "c": 8.361}, "sites": [["Mg", "2a", 0, 0, 0], ["Mg", "4f", 0, 0.5, 0.1866], ["B", "4g", 0.4534, 0.256, 0], ["O", "4g", 0.2512, 0.6787, 0], ["O", "8h", 0.2021, 0.7043, 0.361]], "relaxed_in": "r²SCAN0", "starting_structure": "a measured one from the Crystallography Open Database"}, "values": {"electronic_permittivity": 2.63, "static_permittivity": 6.8, "refractive_index": 1.622, "birefringence": 0.018, "lowest_optical_vibration_at_Γ_in_cm⁻¹": 159, "highest_vibration_at_Γ_without_the_longitudinal_shift_in_cm⁻¹": 1373, "highest_vibration_at_Γ_with_the_longitudinal_shift_in_cm⁻¹": 1468}, "notes_on_the_results": {"notes": ["Electronic permittivity ε∞, with the ions held: 2.67 along a, 2.61 along b and 2.61 along c, with a mean of 2.63. Well below the gap and above the vibrations, the mean gives a refractive index of 1.622, and the birefringence is 0.018.", "Born charges in e, as means over directions: Mg1 +2.00 (principal values +1.63, +2.12 and +2.25), Mg2 +2.12, B +2.13 (principal values +1.38, +2.34 and +2.67), O1 −1.80 (principal values −2.43, −1.66 and −1.30), O2 −1.72 (principal values −2.24, −1.52 and −1.42).", "Static permittivity, with the ions free and the cell held: 7.06 along a, 6.79 along b and 6.68 along c, with a mean of 6.84. Of the 4.21 that the ions add to the mean, 0.73 comes from the vibration at 379 cm⁻¹ (kinetic energy 55% Mg and 44% O), 0.71 from that at 350 cm⁻¹ (72% Mg and 22% O) and 0.52 from that at 442 cm⁻¹ (54% Mg and 44% O). The lowest vibration that adds 0.1 or more is at 159 cm⁻¹ (59% O, 28% Mg and 13% B), and adds 0.13. The polar vibrations' mean frequency, weighted by what each adds and taken over inverse squares, is 357 cm⁻¹.", "Optical vibrations at Γ, without the longitudinal shift, run from 159 to 1373 cm⁻¹, and number 63. The lowest one's kinetic energy is 59% O, 28% Mg and 13% B, and the highest one's 70% B and 29% O. With the field that a long polar wave brings, the highest frequency in any direction is 1468 cm⁻¹."]}, "run_times": {"this_calculation": ["Our DFT code, r²SCAN0 DFPT Γ-point phonons with their ground state (22 atoms, 16 k-points): 7.1 min on 16 vCPUs (AMD EPYC).", "Our DFT code, r²SCAN DFPT Γ-point phonons with their ground state, 2 runs (22 atoms): 18 s (16 k-points) and 89 s (48 k-points) on 16 vCPUs (Intel Xeon).", "Our DFT code, r²SCAN0 single point (22 atoms, 18 k-points): 9 s on 16 vCPUs (AMD EPYC).", "Our DFT code, r²SCAN0 DFPT permittivity and Born charges with their ground state (22 atoms, 18 k-points): 3.1 min on 16 vCPUs (Intel Xeon).", "Together these used 3.2 vCPU-hours."]}}